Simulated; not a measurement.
{"formula": "BaCa7", "space_group": "Immm", "property": "magnetic moments under pressure", "method": {"name": "r²SCAN, from cells of slightly less and more volume with the shape and atoms relaxed, at 0 K", "program": "dft", "known_error": "In our tests of r²SCAN on three strongly magnetic metals, the net moment's fall with pressure was within 12% of the measured one in two of them, but three times too small in YFe₂, and in 29 crystals whose d ln m/d ln V was 1 or more, another meta-GGA found no magnetic order in half, and typically differed by a factor of two in the rest."}, "caution": "Some of these results are doubtful; see the notes after them.", "values": {"log_moment_slope_with_log_volume": null, "hydrostatic_bulk_modulus_GPa": null}, "structure": {"cell": {"a": 3.935, "b": 12.586, "c": 15.019}, "sites": [["Ba", "2a", 0, 0, 0], ["Ca", "2d", 0.5, 0, 0.5], ["Ca", "4j", 0.5, 0, 0.2489], ["Ca", "8l", 0, 0.2294, 0.3682]], "relaxed_in": "r²SCAN", "starting_structure": "a calculated one from the Alexandria database"}, "ground_state": {"method": "r²SCAN", "program": "dft", "energy_above_hull_meV_per_atom": 26, "magnetic_order": "antiferromagnetic"}, "notes_on_the_results": {"notes": ["Under pressure the cell's shape doesn't follow smoothly, so the numbers that follow may be far off, and don't count as results. With 2% less and more volume (steps of 0.02 in ln V), and the shape and atoms relaxed, in the same magnetic order, the pressure changes by +0.32 and −0.30 GPa, which is a bulk modulus of 15.6 GPa. Each 1% of volume changes a by 0.33%, b by 0.31% and c by 0.36%. The integral of the spin density's size, which is 0.45 μB per atom, changes by +0.26% when squeezed and by −0.30% when stretched, so d ln m/d ln V is −0.14.", "Its elastic constants didn't settle whether the structure is mechanically stable, and these results are for it with its symmetry kept.", "The remaining notes are on the crystal's structure and ground state.", "DFT often gives a metal weak moments that the real one lacks, so this one's may not be real.", "In its magnetic order, a distortion strains the crystal by up to 0.6% and shifts atoms by up to 0.02 Å, which is averaged out in the structure that is given."]}, "run_times": {"this_property": ["r²SCAN relaxation in a fixed cell, 9 runs (16 atoms, 150 k-points, spin-polarised): from 5.0 min (2 steps) to 8.1 min (3 steps) on 16 vCPUs (Intel Xeon), summing to 60 min."]}}